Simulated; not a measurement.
{"title": "Further dissociation, on bare Ru(0001): first SiMe₃(NMe₂) dissociates at its bond to NMe₂; and in this step the fragment gives Me to the face", "sort": "further dissociation", "process": "Steps of this sort occur in an inhibitor's adsorption for area-selective deposition. These molecules and this surface are one of many combinations that were calculated for comparison, and need not be a working process.", "equation": "SiMe₃* → SiMe₂* + Me*", "notation": "A star marks what is bound to the surface. Me is methyl and NMe₂ is dimethylamido.", "surface": "bare Ru(0001), carrying the product of SiMe₃(NMe₂) → SiMe₃* + NMe₂*. Its Si atom is bonded to three Ru of the face's own", "molecules": ["SiMe₃(NMe₂), (dimethylamino)trimethylsilane (DMATMS)"], "series": [{"series": "on several surfaces: first SiMe₃(NMe₂) dissociates at its bond to NMe₂; and in this step the fragment gives Me to the face", "what_changes": "the surface", "here": "bare Ru(0001)"}], "method": {"slab": "The slab was cut from the bulk crystal, with 4 atomic layers. The lowest 2 are held at the bulk's places. The cell has r²SCAN+rVV10's own lattice constants. For this record DFT relaxed all but the 32 held atoms of the slab's 86 (Ru₆₄SiC₅H₁₅N), in a periodic cell of 10.79 by 10.79 Å at 120° (1.01 nm²) that is 22.5 Å high.", "dft": "Plane-wave PAW DFT in our DFT code, with a cutoff of 510 eV (around which the plane waves fade out), a 3×3 mesh of k-points shifted from Γ by 0.5 and 0.5 of a step, Gaussian smearing of 0.2 eV and a dipole correction. Structures were converged on r²SCAN+rVV10's own forces, to 0.03 eV/Å unless a doubt says otherwise, by our optimiser, in which a learned potential only chooses the next point. Each energy is then a single point with a search for lower electronic states, magnetic ones included. The values in rev-vdW-DF2 and RPBE are such single points on r²SCAN+rVV10's structures, and not those methods' own minima or saddles. RPBE has no dispersion term, so can put a state that dispersion binds, as it does a large adsorbed molecule, far too high.", "search": "Paths were searched with the potential PET-MAD (PET-MAD-S 1.6, learned from r²SCAN without spin), with D3(BJ) added. From 9 choices of reacting atoms it relaxed 191 poses with the bonds half made, tried to climb from 28 of them to saddles, and drove the bonds from 20 other starts, and found 34 paths, repeats included. The choices were of these sorts: towards a Ru atom bonded to one C, nine Ru and one Si; towards a Ru atom bonded to one N and nine Ru; towards a Ru atom bonded to nine Ru; towards a Ru atom bonded to nine Ru and one Si. A second learned potential made 146 further searches for saddles. The path that is given began as the second potential's proposal. 8 of the lowest paths were then tried in DFT. The record gives one that runs downhill from the gas if there is one, and otherwise the lowest, preferring those without side reactions. Each saddle has a negative curvature in DFT, and was followed down on both sides. A lower path, or another reaction altogether, may exist.", "zero_point_terms": "They are harmonic, from the vibrations of 17 atoms at and around the reacting bonds, with all the others held. Each is for r²SCAN+rVV10's own states, and needn't suit a method whose value is between others.", "warnings": "The optimiser's points go through the program's interface for dynamics, which can warn of a trajectory's energy whenever the search jumps to an unrelated structure. A real change of electronic state at a given structure shows against its single point, and is then listed as a doubt."}, "known_errors": ["This sort of step hasn't been checked against measurements. Where 17 of our saddles' energies from the gas were set against experiments, mostly for small molecules on silicon and metals, r²SCAN+rVV10 was off by 0.38 eV on average (70% of their mean size), and too low in 16. On the same structures the error was 0.30 eV (55%) in rev-vdW-DF2, 0.28 eV (51%) in RPBE.", "In 97 random steps of this kind, searched with one potential, a second search with twice the tries found a path more than 0.1 eV lower, or one with no barrier, in 16, where barriers averaged 0.9 eV. Three slower ones hadn't ended, and neither search can find a mechanism that wasn't among its routes.", "On our structures, mostly of non-metals, VASP's single points repeated 133 of r²SCAN+rVV10's barriers to 0.008 eV on average (1% of their mean size), and 159 reaction energies to 0.012 eV (1%). A finer k-mesh moved such values by under 0.01 eV on average (under 1%), and by 0.17 eV at most.", "Energies are electronic ones, extrapolated to no smearing, with no zero-point, thermal or entropy terms and no spin–orbit coupling. They hold for this slab and coverage, and the slab's size wasn't varied for this case."], "reacting_bonds": {"site_and_mechanism": "towards a Ru atom bonded to nine Ru (as the search began, since a pair that it drew together doesn't meet on the path)", "bonds_to_break": ["Si65–C74"], "pairs_that_the_search_drew_together": ["C74–Ru49"]}, "outcome": "One saddle was found on the path.", "values": [{"quantity": "barrier", "definition": "The energy of the saddle less that of the surface before the step.", "eV": {"r²SCAN+rVV10": 0.16, "rev-vdW-DF2": 0.17, "RPBE": 0.23}, "agreement": "The slab's 2 methods with dispersion span 0.01 eV, or 6% of r²SCAN+rVV10's value.", "zero_point_term_to_add_eV": {"r²SCAN+rVV10": -0.01}}, {"quantity": "reverse barrier", "definition": "The energy of the saddle less that of the path's end.", "eV": {"r²SCAN+rVV10": 0.39, "rev-vdW-DF2": 0.37, "RPBE": 0.29}, "agreement": "The slab's 2 methods with dispersion span 0.02 eV, or 5% of r²SCAN+rVV10's value.", "zero_point_term_to_add_eV": {"r²SCAN+rVV10": 0.01}}, {"quantity": "reaction energy", "definition": "The energy of the path's end less that of the surface before the step. It's negative where the step releases energy. The product is the minimum in which this path ends, and may not be the lowest.", "eV": {"r²SCAN+rVV10": -0.23, "rev-vdW-DF2": -0.2, "RPBE": -0.06}, "agreement": "The slab's 2 methods with dispersion agree on the sign, and span 0.03 eV, or 13% of r²SCAN+rVV10's value. RPBE, without dispersion, has the same sign as r²SCAN+rVV10.", "zero_point_term_to_add_eV": {"r²SCAN+rVV10": -0.02}}, {"quantity": "reaction energy to the lowest product found", "definition": "The same equation's energy, to the lowest product of a separate search over sites and conformers, which a learned potential proposed and DFT relaxed. No path to that product was calculated. This case's series take this value. Its route or site, before it relaxed: towards a Ru atom bonded to one C, nine Ru and one Si. In it Si65 is bonded to C66, C74, Ru57, Ru61 and Ru62; C70 is bonded to H72, H73, H71, Ru59, Ru64 and Ru60.", "eV": {"r²SCAN+rVV10": -0.29, "rev-vdW-DF2": -0.26, "RPBE": -0.12}, "agreement": "The slab's 2 methods with dispersion agree on the sign, and span 0.03 eV, or 10% of r²SCAN+rVV10's value. RPBE, without dispersion, has the same sign as r²SCAN+rVV10."}], "rate_constants": {"about": "log₁₀ of rates in s⁻¹ over one saddle at one site, by harmonic transition-state theory. Each takes its method's energies, and r²SCAN+rVV10's quantum vibrations of the atoms that the zero-point terms cover, with those under 50 cm⁻¹ raised to that. The spread is that of the methods with dispersion. It isn't the whole error, since tunnelling, other paths, anharmonic motion and the other atoms' entropy are left out. None is given where a barrier is too low for the theory, or from a molecule that the method binds by under 3kT. They haven't been checked against measurements, and aren't rates of growth or etching.", "tables": [{"of": "From the surface before the step over the saddle.", "rates": [{"celsius": 100, "log10_per_second": {"r²SCAN+rVV10": 10.3, "rev-vdW-DF2": 10.2, "RPBE": 9.4}, "spread_in_decades": 0.1}, {"celsius": 200, "log10_per_second": {"r²SCAN+rVV10": 10.8, "rev-vdW-DF2": 10.7, "RPBE": 10.1}, "spread_in_decades": 0.1}, {"celsius": 300, "log10_per_second": {"r²SCAN+rVV10": 11.1, "rev-vdW-DF2": 11.0, "RPBE": 10.5}, "spread_in_decades": 0.1}, {"celsius": 400, "log10_per_second": {"r²SCAN+rVV10": 11.3, "rev-vdW-DF2": 11.3, "RPBE": 10.8}, "spread_in_decades": 0.0}]}, {"of": "Backwards from the path's end over the saddle.", "rates": [{"celsius": 100, "log10_per_second": {"r²SCAN+rVV10": 7.3, "rev-vdW-DF2": 7.7, "RPBE": 8.6}, "spread_in_decades": 0.4}, {"celsius": 200, "log10_per_second": {"r²SCAN+rVV10": 8.5, "rev-vdW-DF2": 8.8, "RPBE": 9.5}, "spread_in_decades": 0.3}, {"celsius": 300, "log10_per_second": {"r²SCAN+rVV10": 9.2, "rev-vdW-DF2": 9.5, "RPBE": 10.1}, "spread_in_decades": 0.3}, {"celsius": 400, "log10_per_second": {"r²SCAN+rVV10": 9.8, "rev-vdW-DF2": 10.0, "RPBE": 10.5}, "spread_in_decades": 0.2}]}]}, "states": {"about": "All of these are r²SCAN+rVV10's, unless a key names another method. An atom's number is its place in the cell, and a bonded neighbour is any atom within about 1.3 times the sum of the covalent radii, which at a saddle can be a mere contact. Energies count from the surface before the step, with any arriving gas far away. An imaginary wavenumber is from DFT's curvature along a direction that the optimiser's model gave, so its size is a lower limit. A d band's centre is taken from 10 eV below the Fermi level to 5 eV above. The dipole is the whole cell's, and is positive where its positive end is on top.", "in_order": [{"state": "the surface before the step", "is": "a minimum", "energy_eV": 0.0, "lengths_Å": {"Si65–C74": 1.93, "C74–Ru49": 3.7}, "bonded_neighbours_Å": {"Ru49": "9 Ru at 2.55 to 2.76", "Si65": "C70 1.89, C74 1.93, C66 1.93, Ru64 2.43, Ru60 2.66, Ru61 2.66", "C74": "H75 1.09, H76 1.09, H77 1.13, Si65 1.93, Ru61 2.51"}, "bader_charges_e": {"Ru49": -0.05, "Si65": 2.18, "C74": -0.75}, "work_function_eV": 3.81, "d_band_centres_from_the_fermi_level_eV": {"Ru49": -1.67}, "dipole_e_Å": 0.75}, {"state": "the path's start", "is": "a minimum", "energy_eV": 0.0, "lengths_Å": {"Si65–C74": 1.93, "C74–Ru49": 3.7}}, {"state": "the saddle", "is": "a saddle", "energy_eV": 0.16, "lengths_Å": {"Si65–C74": 2.19, "C74–Ru49": 3.82}, "imaginary_wavenumber_per_cm": 153, "bonded_neighbours_Å": {"Ru49": "9 Ru at 2.55 to 2.75", "Si65": "C70 1.89, C66 1.92, C74 2.19, Ru64 2.40, Ru61 2.41, Ru60 2.63", "C74": "H75 1.09, H76 1.10, H77 1.10, Si65 2.19, Ru61 2.29"}, "bader_charges_e": {"Ru49": -0.04, "Si65": 2.0, "C74": -0.48}, "work_function_eV": 3.77, "dipole_e_Å": 0.77}, {"state": "the path's end", "is": "a minimum", "energy_eV": -0.23, "lengths_Å": {"Si65–C74": 2.9, "C74–Ru49": 4.14}, "bonded_neighbours_Å": {"Ru49": "9 Ru at 2.56 to 2.75", "Si65": "C70 1.88, C66 1.93, Ru64 2.33, Ru61 2.41, Ru60 2.63", "C74": "H75 1.09, H76 1.10, H77 1.16, Ru61 2.16, Ru62 2.34"}, "bader_charges_e": {"Ru49": -0.04, "Si65": 1.86, "C74": -0.3}, "work_function_eV": 3.77, "dipole_e_Å": 0.77, "other_bonds_since_the_reactants": "Ru62–C74 and Ru62–H77 formed"}]}, "structures": {"about": "Positions in Å of the reacting groups and the atoms that hold them, with the vacuum along +z. The slab is periodic in its plane, so two bonded atoms may be printed a cell apart. The minima and saddles are r²SCAN+rVV10's.", "the path's start": "Ru49 6.77 10.11 12.29; Ru60 2.67 7.78 12.38; Ru61 4.04 10.15 12.38; Ru62 2.65 12.47 12.29; Ru64 5.42 7.77 12.33; Si65 4.30 8.41 14.39; C66 2.61 7.64 14.89; C70 5.44 7.75 15.75; C74 4.15 10.27 14.89; H75 5.09 10.54 15.38; H76 3.32 10.34 15.60; H77 3.95 11.13 14.19", "the saddle": "Ru49 6.77 10.11 12.29; Ru60 2.66 7.77 12.38; Ru61 4.03 10.18 12.43; Ru62 2.65 12.47 12.29; Ru64 5.44 7.75 12.33; Si65 4.30 8.62 14.25; C66 2.73 7.72 14.91; C70 5.45 8.55 15.74; C74 3.83 10.73 14.65; H75 4.75 11.12 15.06; H76 3.25 10.26 15.46; H77 3.18 11.58 14.38", "the path's end": "Ru49 6.75 10.11 12.29; Ru60 2.66 7.78 12.37; Ru61 4.01 10.22 12.48; Ru62 2.68 12.44 12.31; Ru64 5.45 7.74 12.32; Si65 4.37 8.57 14.21; C66 2.77 7.75 14.91; C70 5.27 9.05 15.79; C74 3.29 11.26 14.24; H75 4.13 11.47 14.89; H76 2.53 10.71 14.80; H77 2.80 12.31 14.19"}, "run_times": ["search for the lowest product with the learned potential PET-MAD and D3(BJ), 2 runs (86 atoms): 304 to 478 s each on 16 vCPUs (Intel Xeon).", "first guesses at the step's saddles with the learned potential PET-MAD and D3(BJ), 2 runs (86 atoms): 318 to 472 s each on 16 vCPUs (AMD EPYC).", "relaxations with a learned potential, and not DFT, 2 runs (86 atoms): 9 to 87 s each on one shared H100.", "checks of the proposed structures with the learned potential PET-MAD and D3(BJ), 3 runs (86 atoms): 15 to 154 s each on 8 vCPUs (AMD EPYC).", "r²SCAN+rVV10 relaxation in our DFT code, with the learned potential PET-MAD choosing the steps, 10 runs (64 to 86 atoms): 63 to 383 s each on 16 vCPUs (AMD EPYC).", "r²SCAN+rVV10 single point in our DFT code, with a search for lower electronic states, 13 runs (64 to 86 atoms): 371 to 1,388 s each on 16 vCPUs (AMD EPYC, Intel Xeon).", "r²SCAN+rVV10 relaxation of a molecule in our DFT code, with the learned potential PET-MAD choosing the steps (22 atoms): 36 s on 8 vCPUs (AMD EPYC).", "r²SCAN+rVV10 single point of a molecule in our DFT code, with a search for lower electronic states (22 atoms): 35 s on 8 vCPUs (AMD EPYC).", "search for the step's paths with the learned potential PET-MAD and D3(BJ) (86 atoms): 2,121 s on 16 vCPUs (AMD EPYC).", "searches for saddles and their ends with a learned potential, and not DFT, 3 runs (86 atoms): 21 to 189 s each on one shared H100.", "turning groups about their bonds, with no energies: 3 s on 4 vCPUs (AMD EPYC).", "r²SCAN+rVV10 search for saddles and their ends in our DFT code, with the learned potential PET-MAD choosing the steps (86 atoms): 4,609 s on 16 vCPUs (Intel Xeon).", "rev-vdW-DF2 single point in our DFT code, with a search for lower electronic states, 2 runs (86 atoms): 344 to 452 s each on 16 vCPUs (AMD EPYC).", "RPBE single point in our DFT code, with a search for lower electronic states, 2 runs (86 atoms): 371 to 386 s each on 16 vCPUs (AMD EPYC, Intel Xeon).", "rev-vdW-DF2 single points on 2 structures in our DFT code, with a search for lower electronic states (86 atoms): 678 s on 16 vCPUs (AMD EPYC).", "RPBE single points on 2 structures in our DFT code, with a search for lower electronic states (86 atoms): 681 s on 16 vCPUs (AMD EPYC).", "r²SCAN+rVV10 force constants by finite differences in our DFT code, 3 runs (86 atoms): 2,064 to 3,863 s each on 16 vCPUs (AMD EPYC, Intel Xeon)."]}